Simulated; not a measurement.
{"material": "amorphous SiO₂/largely crystalline HfO₂ with an oxide layer of 75% Ba and 25% Ge", "family": "dipole layers between amorphous silica and largely crystalline hafnia", "design": {"dopant": "Ba", "codopant": "Ge", "share": 25}, "added_cations_1e14_per_cm2": {"Ba": 5.44, "Ge": 1.81}, "method": "Learned potentials made this structure. NEP89 quenched the two films, and PET-MAD relaxed them, and then, with every mass set to 25 u, melted the middle of the stack at 5000 K, held it at 3200 K for 4.5 ps, cooled it to 1400 K in 9 ps and then to 100 K, and relaxed it. r²SCAN at 500 eV (PAW, Γ point, dipole correction) then relaxed it for up to 12 steps, towards 0.12 eV/Å. Atoms tagged 0 stayed where the potentials put them, and those tagged 2 moved as one body. The undoped stacks' and crystalline oxides' values were calculated beforehand in the DFT code, with the same PAW files. A threshold shift is the vacuum step of a blank, which is the same stack with a layer of HfO₂, less this stack's.", "check_against_measurements": "This method missed its check: for six elements, differences between mean shifts were 0.32 V off, where 0.25 was allowed and predicting no change gives 0.44. That supports a large change's direction, and not its size. The other quantities are unchecked. No measured shift was compared for Ba. No measured shift was compared for Ge.", "limits": "There is no silicon channel, gate metal or fixed charge, and the layer was put at the interface by hand. The potentials have no explicit long-range electrostatics. PET-MAD's energies favour large dipoles more than r²SCAN's do, so it probably exaggerates differences between layers. The slab's free faces can set its gap. The melt's height is fixed by an assumed volume for each oxide, which the added thickness mostly repeats.", "note": "This is one small glass. Its step scatters from glass to glass by 0.6 to 1.2 V, depending on the layer, so only the mean of many is a prediction. A state's shares are as the DFT code divides it among the atoms, and another division would give other shares.", "zero_of_the_shifts": "The blank only adds HfO₂ to HfO₂, which should shift nothing, yet its vacuum step lies 0.26 ± 0.05 V from that of the stack with no layer, for an unknown cause. So the zero of these shifts is unsure by about that much, and those from the blank were mostly more negative than the measured ones.", "threshold_shift_of_all_cells_V": {"mean": -1.152, "standard_error": 0.093, "cells": 126, "mean_from_the_stack_with_no_layer": -0.889}, "r2SCAN": {"vacuum_step_hafnia_less_silica_eV": -0.132, "slab_gap_eV": 3.866, "highest_filled_state_shares": {"O": 0.95, "Si": 0.03, "Hf": 0.01, "Ba": 0.01, "Ge": 0.0}, "lowest_empty_state_shares": {"O": 0.62, "Si": 0.07, "Hf": 0.02, "Ba": 0.18, "Ge": 0.1}, "threshold_shift_V": -1.709, "largest_force_left_eV_per_angstrom": 0.12, "dopants": {"Ba": {"effective_coordination_number": 4.98, "oxygen_bond_angstrom": 2.69, "share_of_its_oxygens_on_Si": 0.58, "share_of_its_oxygens_on_Hf": 0.5}, "Ge": {"effective_coordination_number": 3.98, "oxygen_bond_angstrom": 1.778, "share_of_its_oxygens_on_Si": 0.25, "share_of_its_oxygens_on_Hf": 0.62}}, "Si_O_Si_bridges": 42, "oxygens_on_one_Si": 12, "O_O_bonds": 0}, "structure_from_the_learned_potentials": {"cell_angstrom": [10.5, 10.5, 30.0], "elements": "O Si O Si O O Si Si O Si O Si O O O O Si O O O O Si Si O O O Si O O O O O Si O O O O Si O O O O Si O O Si Si Si O O O Si O O Si O O O O O O Si Si O O O O O Si Si Si Si O Hf O O Hf O O O Hf Hf O O O Hf O Hf O Hf O O Hf O O O O Hf O O O O O Hf Hf O O Hf Hf O O Hf Hf O Hf O O Hf O O O O O O O O Hf O Hf O Hf O O O O O O Hf O O O Hf Hf Hf O O Ba Ba Ba O Ge O O O O Ge Ba Ba O Ba O O", "tags": "001110000111110001010111100110010101011101101011111100110110000000000011112222222112121111212222121111112121222222222121111222211122121211112111111111111111111111", "positions_angstrom": [[10.264, 2.8, 5.559], [2.263, 7.018, 7.103], [5.294, 5.176, 12.462], [6.143, 9.243, 12.534], [8.948, 6.824, 13.38], [3.798, 2.827, 8.348], [10.419, 5.594, 7.598], [8.931, 3.667, 6.067], [3.517, 6.931, 6.1], [9.03, 8.456, 13.722], [4.472, 1.095, 10.27], [3.7, 2.496, 9.905], [9.097, 4.567, 12.092], [4.091, 8.949, 10.027], [2.628, 7.058, 8.684], [5.298, 7.05, 7.924], [6.586, 6.3, 8.516], [7.562, 5.38, 16.851], [7.691, 7.498, 8.581], [9.291, 6.691, 10.781], [1.378, 5.684, 6.92], [8.747, 6.214, 17.541], [4.939, 6.518, 13.388], [9.025, 2.63, 10.056], [0.922, 0.268, 11.075], [4.754, 1.205, 6.407], [3.985, 2.627, 6.744], [6.325, 9.799, 10.981], [10.227, 0.799, 16.324], [5.816, 10.239, 8.377], [1.142, 0.468, 6.189], [2.397, 1.516, 12.93], [9.658, 3.0, 8.629], [5.688, 10.281, 19.285], [2.437, 2.69, 6.195], [10.495, 2.402, 12.18], [10.167, 6.987, 8.375], [9.753, 6.042, 12.18], [4.487, 3.716, 10.635], [5.097, 10.169, 13.29], [7.506, 3.908, 5.281], [1.694, 8.332, 10.708], [5.186, 10.149, 9.9], [3.308, 9.922, 7.499], [10.16, 6.05, 16.766], [5.055, 7.336, 6.337], [0.678, 9.517, 10.106], [9.123, 7.583, 9.441], [6.196, 5.692, 9.975], [7.794, 2.456, 12.474], [9.621, 9.041, 9.938], [4.916, 5.264, 10.874], [1.452, 8.335, 6.595], [1.031, 9.946, 8.595], [3.075, 7.694, 10.068], [2.186, 2.488, 10.476], [5.306, 8.948, 6.113], [3.739, 6.378, 10.761], [10.249, 9.234, 13.079], [5.923, 6.235, 5.471], [10.247, 4.506, 8.781], [1.723, 9.815, 7.174], [6.281, 4.722, 6.042], [6.855, 5.044, 7.532], [4.933, 3.802, 6.114], [8.547, 2.899, 7.45], [9.44, 5.187, 6.377], [0.447, 2.175, 8.044], [0.943, 2.064, 6.474], [4.836, 10.209, 7.071], [1.413, 1.699, 11.698], [9.045, 2.99, 11.646], [7.49, 10.315, 17.402], [0.988, 9.295, 19.526], [0.589, 6.378, 24.655], [0.584, 8.82, 24.717], [9.339, 2.432, 24.294], [2.335, 6.427, 22.697], [4.085, 6.377, 24.654], [2.336, 1.18, 22.713], [2.335, 7.673, 24.286], [9.442, 9.698, 17.002], [5.556, 7.82, 19.066], [9.335, 9.152, 22.904], [4.081, 2.513, 20.354], [5.838, 2.432, 24.294], [4.068, 0.065, 21.181], [5.688, 1.326, 20.567], [7.489, 2.448, 20.821], [2.19, 6.337, 20.422], [5.832, 6.431, 22.696], [4.031, 5.688, 20.979], [0.588, 5.014, 23.179], [2.336, 3.898, 22.897], [7.587, 8.82, 24.719], [0.586, 3.576, 24.713], [7.64, 10.424, 20.965], [9.336, 7.676, 24.287], [7.647, 9.179, 13.134], [2.488, 0.144, 18.959], [9.023, 5.285, 18.926], [8.448, 7.758, 18.005], [9.486, 10.097, 19.14], [7.372, 9.159, 19.338], [4.086, 10.266, 23.195], [0.634, 10.46, 21.115], [9.339, 6.428, 22.7], [1.532, 6.97, 16.904], [7.587, 10.268, 23.197], [5.838, 3.902, 22.9], [7.587, 1.134, 24.672], [2.337, 2.43, 24.295], [0.586, 10.266, 23.196], [9.34, 3.898, 22.895], [7.59, 5.014, 23.176], [0.59, 1.133, 24.671], [4.084, 8.818, 24.715], [7.512, 3.698, 19.291], [4.087, 1.132, 24.67], [0.74, 2.273, 20.156], [6.225, 2.242, 18.442], [7.689, 7.629, 20.629], [7.606, 5.113, 21.074], [5.837, 9.156, 22.907], [7.59, 3.577, 24.71], [5.837, 1.184, 22.713], [5.835, 7.674, 24.286], [2.742, 8.19, 19.753], [9.326, 6.348, 20.66], [6.6, 1.957, 15.562], [4.086, 5.014, 23.178], [2.335, 9.152, 22.904], [5.957, 4.983, 19.155], [9.337, 1.179, 22.714], [0.334, 7.601, 20.326], [7.584, 6.379, 24.65], [5.584, 7.717, 12.514], [9.378, 1.309, 20.435], [0.56, 5.204, 21.068], [2.066, 5.729, 18.484], [4.085, 3.575, 24.711], [2.502, 1.391, 20.638], [4.061, 9.298, 18.405], [5.92, 6.38, 20.518], [2.151, 5.238, 15.524], [0.65, 8.665, 17.585], [4.791, 5.765, 17.133], [2.334, 9.51, 13.628], [8.966, 0.935, 14.177], [3.329, 6.798, 13.399], [1.812, 6.194, 14.103], [5.602, 6.178, 14.773], [8.926, 8.759, 15.302], [4.719, 0.137, 16.93], [0.807, 5.86, 12.658], [6.217, 1.074, 17.055], [0.6, 3.356, 17.789], [5.006, 2.085, 13.363], [9.028, 2.451, 18.789], [7.591, 4.641, 14.525], [1.235, 7.607, 14.934], [3.349, 7.973, 17.038]]}, "structure_after_r2SCAN": {"cell_angstrom": [10.5, 10.5, 30.0], "elements": "O Si O Si O O Si Si O Si O Si O O O O Si O O O O Si Si O O O Si O O O O O Si O O O O Si O O O O Si O O Si Si Si O O O Si O O Si O O O O O O Si Si O O O O O Si Si Si Si O Hf O O Hf O O O Hf Hf O O O Hf O Hf O Hf O O Hf O O O O Hf O O O O O Hf Hf O O Hf Hf O O Hf Hf O Hf O O Hf O O O O O O O O Hf O Hf O Hf O O O O O O Hf O O O Hf Hf Hf O O Ba Ba Ba O Ge O O O O Ge Ba Ba O Ba O O", "tags": "001110000111110001010111100110010101011101101011111100110110000000000011112222222112121111212222121111112121222222222121111222211122121211112111111111111111111111", "positions_angstrom": [[10.264, 2.8, 5.559], [2.263, 7.018, 7.103], [5.201, 5.246, 12.5], [6.26, 9.238, 12.485], [9.202, 6.896, 13.255], [3.798, 2.827, 8.348], [10.419, 5.594, 7.598], [8.931, 3.667, 6.067], [3.517, 6.931, 6.1], [9.138, 8.496, 13.72], [4.509, 1.113, 10.262], [3.706, 2.502, 9.923], [9.32, 4.568, 12.065], [4.072, 8.964, 10.012], [2.628, 7.058, 8.684], [5.298, 7.05, 7.924], [6.586, 6.3, 8.516], [7.213, 4.99, 16.734], [7.691, 7.498, 8.581], [9.283, 6.642, 10.706], [1.378, 5.684, 6.92], [8.371, 5.781, 17.511], [4.934, 6.656, 13.373], [9.102, 2.625, 10.093], [0.856, 0.266, 11.045], [4.754, 1.205, 6.407], [3.985, 2.627, 6.744], [6.342, 9.825, 10.942], [9.874, 0.471, 16.465], [5.816, 10.239, 8.377], [1.142, 0.468, 6.189], [2.426, 1.293, 13.024], [9.658, 3.0, 8.629], [5.291, 9.843, 19.252], [2.437, 2.69, 6.195], [10.566, 2.34, 12.274], [10.167, 6.987, 8.375], [9.927, 6.058, 12.058], [4.484, 3.746, 10.632], [5.336, 10.162, 13.377], [7.506, 3.908, 5.281], [1.641, 8.304, 10.669], [5.178, 10.151, 9.894], [3.308, 9.922, 7.499], [9.778, 5.66, 16.681], [5.055, 7.336, 6.337], [0.668, 9.512, 10.103], [9.12, 7.595, 9.42], [6.173, 5.708, 9.98], [7.87, 2.576, 12.541], [9.606, 9.04, 9.942], [4.887, 5.298, 10.893], [1.452, 8.335, 6.595], [1.031, 9.946, 8.595], [3.046, 7.714, 10.077], [2.245, 2.414, 10.604], [5.306, 8.948, 6.113], [3.71, 6.406, 10.781], [10.323, 9.496, 13.442], [5.923, 6.235, 5.471], [10.247, 4.506, 8.781], [1.723, 9.815, 7.174], [6.281, 4.722, 6.042], [6.855, 5.044, 7.532], [4.933, 3.802, 6.114], [8.547, 2.899, 7.45], [9.44, 5.187, 6.377], [0.447, 2.175, 8.044], [0.943, 2.064, 6.474], [4.836, 10.209, 7.071], [1.445, 1.562, 11.801], [9.167, 2.978, 11.699], [7.037, 9.877, 17.375], [0.491, 8.793, 19.536], [0.114, 5.846, 24.656], [0.108, 8.288, 24.717], [8.863, 1.9, 24.294], [1.859, 5.895, 22.697], [3.609, 5.845, 24.654], [1.86, 0.648, 22.713], [1.859, 7.141, 24.286], [9.025, 9.349, 17.014], [5.086, 7.376, 19.123], [8.86, 8.62, 22.904], [3.606, 2.0, 20.391], [5.362, 1.9, 24.295], [3.6, -0.496, 21.123], [5.229, 0.842, 20.586], [7.009, 1.956, 20.857], [1.728, 5.85, 20.414], [5.357, 5.899, 22.696], [3.564, 5.18, 20.955], [0.113, 4.482, 23.179], [1.86, 3.366, 22.898], [7.111, 8.288, 24.719], [0.111, 3.044, 24.713], [7.18, 9.91, 20.981], [8.86, 7.144, 24.287], [7.82, 9.145, 12.921], [1.964, -0.315, 18.974], [8.602, 4.823, 18.872], [8.028, 7.315, 17.971], [9.012, 9.636, 19.158], [6.942, 8.669, 19.34], [3.61, 9.734, 23.195], [0.152, 9.953, 21.122], [8.863, 5.896, 22.7], [1.163, 6.591, 16.851], [7.112, 9.736, 23.197], [5.362, 3.37, 22.9], [7.112, 0.602, 24.672], [1.861, 1.898, 24.295], [0.11, 9.734, 23.196], [8.864, 3.366, 22.896], [7.114, 4.482, 23.176], [0.114, 0.601, 24.672], [3.609, 8.286, 24.715], [7.037, 3.204, 19.31], [3.612, 0.6, 24.67], [0.262, 1.796, 20.265], [5.758, 1.769, 18.496], [7.242, 7.116, 20.599], [7.141, 4.596, 21.053], [5.362, 8.624, 22.908], [7.114, 3.045, 24.71], [5.361, 0.652, 22.713], [5.36, 7.142, 24.286], [2.265, 7.729, 19.82], [8.865, 5.832, 20.662], [6.109, 1.552, 15.648], [3.61, 4.482, 23.178], [1.86, 8.621, 22.904], [5.553, 4.577, 19.057], [8.862, 0.647, 22.714], [-0.147, 7.1, 20.331], [7.109, 5.848, 24.65], [5.673, 7.725, 12.414], [8.901, 0.819, 20.487], [0.103, 4.692, 21.039], [1.623, 5.338, 18.44], [3.61, 3.043, 24.711], [2.021, 0.886, 20.671], [3.593, 8.883, 18.6], [5.451, 5.876, 20.501], [2.091, 5.2, 15.344], [0.198, 8.24, 17.572], [4.59, 5.581, 16.971], [2.449, 9.697, 14.769], [8.572, 0.896, 14.341], [3.354, 7.064, 13.482], [1.835, 6.3, 13.998], [5.62, 6.37, 14.759], [8.634, 8.488, 15.258], [4.19, -0.265, 16.968], [1.003, 5.945, 12.458], [5.735, 0.621, 17.088], [0.176, 2.938, 17.985], [4.961, 2.059, 13.308], [8.574, 1.997, 18.852], [7.696, 4.992, 14.342], [1.018, 7.505, 14.942], [2.921, 7.684, 17.107]]}, "run_times": ["melt and quench of 2 cells with the learned potential PET-MAD, 64 runs (162 atoms): 2,371 to 5,927 s each on 4 vCPUs (AMD EPYC, Intel Xeon).", "r²SCAN relaxation, 126 runs (162 atoms): 121 to 983 s each on 16 vCPUs (AMD EPYC, Intel Xeon).", "HSE06 single point, 4 runs (162 atoms): 377 to 1,024 s each on 16 vCPUs (AMD EPYC, Intel Xeon).", "r²SCAN relaxation (162 atoms): 635 s on 16 vCPUs (AMD EPYC)."]}